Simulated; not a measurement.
{"series": "Te on P in InP", "what_changes": "the dopant's concentration, and with it the shape of its ordered array", "about": "These values are gathered from the members' own records, and the series may have further members that aren't given here. A pair of members is compared in the methods that have both. The methods disagree on it if two put it in opposite orders, each by more than any stated margin, and it's otherwise too close to tell if one is within that margin. Signs are counted likewise. A percentage is null where the mean size is within the margin. Agreement between methods doesn't show that they're right.", "quantities": [{"quantity": "free electrons for each dopant, with holes negative", "methods_and_checks": ["Plane-wave PAW calculations in VASP 6.6.1 (our patched build) of ordered supercells with the undoped lattice, on r²SCAN's structures (with rVV10 in a layered host), with no spin–orbit coupling. Our own script unfolds their bands onto the host's."], "members": [{"member": "1.56% of the P sites (3.1×10²⁰ cm⁻³)", "r²SCAN": 1.0, "TASK": 1.0, "LAK": 1.0}, {"member": "3.12% of the P sites (6.1×10²⁰ cm⁻³)", "HSE06": 1.0, "r²SCAN": 1.0, "TASK": 1.0, "LAK": 1.0}, {"member": "3.7% of the P sites (7.3×10²⁰ cm⁻³)", "HSE06": 1.0, "r²SCAN": 1.0, "TASK": 1.0, "LAK": 1.0}, {"member": "6.25% of the P sites (1.2×10²¹ cm⁻³)", "HSE06": 1.0, "r²SCAN": 1.0, "TASK": 1.0, "LAK": 1.0}], "agreement": {"margin": 0.15, "all methods": {"on_each_member's_sign": {"agree": 4, "disagree": 0}, "on_each_pair's_order": {"agree": 0, "disagree": 0, "too_close_to_tell": 6}}, "TASK against r²SCAN": {"on_each_member's_sign": {"agree": 4, "disagree": 0}, "on_each_pair's_order": {"agree": 0, "disagree": 0, "too_close_to_tell": 6}, "mean_difference": 0.0, "mean_absolute_difference_as_percent_of_the_mean_size": 0.0, "mean_absolute_difference_in_changes_between_members_as_percent_of_their_mean_size": null}, "LAK against r²SCAN": {"on_each_member's_sign": {"agree": 4, "disagree": 0}, "on_each_pair's_order": {"agree": 0, "disagree": 0, "too_close_to_tell": 6}, "mean_difference": 0.0, "mean_absolute_difference_as_percent_of_the_mean_size": 0.0, "mean_absolute_difference_in_changes_between_members_as_percent_of_their_mean_size": null}, "HSE06 against r²SCAN": {"on_each_member's_sign": {"agree": 3, "disagree": 0}, "on_each_pair's_order": {"agree": 0, "disagree": 0, "too_close_to_tell": 3}, "mean_difference": 0.0, "mean_absolute_difference_as_percent_of_the_mean_size": 0.0, "mean_absolute_difference_in_changes_between_members_as_percent_of_their_mean_size": null}}}, {"quantity": "the change in the gap between the host's band edges, at the undoped lattice, in eV", "methods_and_checks": ["Plane-wave PAW calculations in VASP 6.6.1 (our patched build) of ordered supercells with the undoped lattice, on r²SCAN's structures (with rVV10 in a layered host), with no spin–orbit coupling. Our own script unfolds their bands onto the host's. None of these functionals has the carriers' dynamical screening, which narrows a real doped crystal's gap, and only the hybrid has part of their exchange. The gap's narrowing by carriers missed our check: for Si in β-Ga₂O₃ and Zn in GaAs, HSE06 gave only about 12% of that inferred from measurements, and the meta-GGAs about 5%. For 11 isovalent dopants in tetrahedral hosts and In₂O₃, HSE06's change of gap, with the lattice free, always had the measured sign, and a median error of 0.02 eV, or 18% (15 to 34% in the meta-GGAs). It missed our check on the differences between one host's dopants. The array's shape matters. For 147 dopants in two shapes of cell, scaled to one concentration, r²SCAN's change of gap differed by a median of 0.012 eV (28% of it), and for one in ten by over 0.04 eV, or more than its own size. The edges are the host's own, at Γ and at Γ, and each is the mean of any states that the dopant splits, at one k-point of the cell. Its own states, a split-off one or another valley may lie further into the gap."], "members": [{"member": "1.56% of the P sites (3.1×10²⁰ cm⁻³)", "r²SCAN": 0.006, "TASK": -0.003, "LAK": 0.003}, {"member": "3.12% of the P sites (6.1×10²⁰ cm⁻³)", "HSE06": -0.012, "r²SCAN": 0.013, "TASK": -0.006, "LAK": 0.009}, {"member": "3.7% of the P sites (7.3×10²⁰ cm⁻³)", "HSE06": -0.014, "r²SCAN": 0.017, "TASK": -0.003, "LAK": 0.014}, {"member": "6.25% of the P sites (1.2×10²¹ cm⁻³)", "HSE06": -0.001, "r²SCAN": 0.027, "TASK": -0.021, "LAK": 0.021}], "agreement": {"margin": 0.01, "all methods": {"on_each_member's_sign": {"agree": 0, "disagree": 3, "too_close_to_tell": 1}, "on_each_pair's_order": {"agree": 0, "disagree": 3, "too_close_to_tell": 3}}, "TASK against r²SCAN": {"on_each_member's_sign": {"agree": 0, "disagree": 1, "too_close_to_tell": 3}, "on_each_pair's_order": {"agree": 0, "disagree": 2, "too_close_to_tell": 4}, "mean_difference": -0.024, "mean_absolute_difference_as_percent_of_the_mean_size": 152.4, "mean_absolute_difference_in_changes_between_members_as_percent_of_their_mean_size": 176.1}, "LAK against r²SCAN": {"on_each_member's_sign": {"agree": 2, "disagree": 0, "too_close_to_tell": 2}, "on_each_pair's_order": {"agree": 3, "disagree": 0, "too_close_to_tell": 3}, "mean_difference": -0.004, "mean_absolute_difference_as_percent_of_the_mean_size": 25.4, "mean_absolute_difference_in_changes_between_members_as_percent_of_their_mean_size": 14.9}, "HSE06 against r²SCAN": {"on_each_member's_sign": {"agree": 0, "disagree": 2, "too_close_to_tell": 1}, "on_each_pair's_order": {"agree": 1, "disagree": 0, "too_close_to_tell": 2}, "mean_difference": -0.028, "mean_absolute_difference_as_percent_of_the_mean_size": 147.4, "mean_absolute_difference_in_changes_between_members_as_percent_of_their_mean_size": null}}}, {"quantity": "the Fermi level's depth into the conduction band, in eV", "methods_and_checks": ["Plane-wave PAW calculations in VASP 6.6.1 (our patched build) of ordered supercells with the undoped lattice, on r²SCAN's structures (with rVV10 in a layered host), with no spin–orbit coupling. Our own script unfolds their bands onto the host's. The rise of the absorption edge, or of the Fermi level over the valence edge, missed our check: for 10 donors in oxides and GaN, HSE06's was always above the measured one, by a median of 0.24 eV, or 82%, and the meta-GGAs' by 0.23 to 0.29 eV. It had the right order in 39 of the 41 pairs of one lab's samples that differ by over 0.05 eV. Between two shapes of cell, for 120 donors and acceptors in r²SCAN, the dopant's effect on the Fermi level differed by a median of 0.006 eV (2% of its depth), and for one in ten by over 0.04 eV (9%). Its effect on the mass differed by under 4% of the mass for nine in ten."], "members": [{"member": "1.56% of the P sites (3.1×10²⁰ cm⁻³)", "r²SCAN": 0.812, "TASK": 0.637, "LAK": 0.72}, {"member": "3.12% of the P sites (6.1×10²⁰ cm⁻³)", "HSE06": 0.983, "r²SCAN": 0.911, "TASK": 0.735, "LAK": 0.808}, {"member": "3.7% of the P sites (7.3×10²⁰ cm⁻³)", "HSE06": 0.995, "r²SCAN": 0.921, "TASK": 0.74, "LAK": 0.811}, {"member": "6.25% of the P sites (1.2×10²¹ cm⁻³)", "HSE06": 1.073, "r²SCAN": 1.001, "TASK": 0.857, "LAK": 0.876}], "agreement": {"margin": 0.03, "all methods": {"on_each_member's_sign": {"agree": 4, "disagree": 0}, "on_each_pair's_order": {"agree": 5, "disagree": 0, "too_close_to_tell": 1}}, "TASK against r²SCAN": {"on_each_member's_sign": {"agree": 4, "disagree": 0}, "on_each_pair's_order": {"agree": 5, "disagree": 0, "too_close_to_tell": 1}, "mean_difference": -0.169, "mean_absolute_difference_as_percent_of_the_mean_size": 18.5, "mean_absolute_difference_in_changes_between_members_as_percent_of_their_mean_size": 19.4}, "LAK against r²SCAN": {"on_each_member's_sign": {"agree": 4, "disagree": 0}, "on_each_pair's_order": {"agree": 5, "disagree": 0, "too_close_to_tell": 1}, "mean_difference": -0.107, "mean_absolute_difference_as_percent_of_the_mean_size": 11.8, "mean_absolute_difference_in_changes_between_members_as_percent_of_their_mean_size": 18.4}, "HSE06 against r²SCAN": {"on_each_member's_sign": {"agree": 3, "disagree": 0}, "on_each_pair's_order": {"agree": 2, "disagree": 0, "too_close_to_tell": 1}, "mean_difference": 0.0727, "mean_absolute_difference_as_percent_of_the_mean_size": 7.7, "mean_absolute_difference_in_changes_between_members_as_percent_of_their_mean_size": 2.2}}}, {"quantity": "the electrons' optical mass, in free electron masses", "methods_and_checks": ["Plane-wave PAW calculations in VASP 6.6.1 (our patched build) of ordered supercells with the undoped lattice, on r²SCAN's structures (with rVV10 in a layered host), with no spin–orbit coupling. Our own script unfolds their bands onto the host's. The masses missed our check against measured plasma energies: for 10 pairs of host and dopant, HSE06's median error was 32%, and the meta-GGAs' 19 to 34%. In HSE06, Mo in In₂O₃ got no mass, and counts as a miss. P in Ge was within 1%, Sn in In₂O₃ about 10% too light, C in GaAs 45% too heavy, and Nb in SrTiO₃ 65% too light. Two labs' masses for Al in ZnO themselves differ by a factor of 1.8. Between two shapes of cell, for 120 donors and acceptors in r²SCAN, the dopant's effect on the Fermi level differed by a median of 0.006 eV (2% of its depth), and for one in ten by over 0.04 eV (9%). Its effect on the mass differed by under 4% of the mass for nine in ten."], "members": [{"member": "1.56% of the P sites (3.1×10²⁰ cm⁻³)", "r²SCAN": 0.256, "TASK": 0.265, "LAK": 0.278}, {"member": "3.12% of the P sites (6.1×10²⁰ cm⁻³)", "HSE06": 0.265, "r²SCAN": 0.269, "TASK": 0.281, "LAK": 0.29}, {"member": "3.7% of the P sites (7.3×10²⁰ cm⁻³)", "HSE06": 0.269, "r²SCAN": 0.273, "TASK": 0.285, "LAK": 0.298}, {"member": "6.25% of the P sites (1.2×10²¹ cm⁻³)", "HSE06": 0.288, "r²SCAN": 0.297, "TASK": 0.303, "LAK": 0.322}], "agreement": {"margin": 0.02, "all methods": {"on_each_member's_sign": {"agree": 4, "disagree": 0}, "on_each_pair's_order": {"agree": 2, "disagree": 0, "too_close_to_tell": 4}}, "TASK against r²SCAN": {"on_each_member's_sign": {"agree": 4, "disagree": 0}, "on_each_pair's_order": {"agree": 2, "disagree": 0, "too_close_to_tell": 4}, "mean_difference": 0.00975, "mean_absolute_difference_as_percent_of_the_mean_size": 3.6, "mean_absolute_difference_in_changes_between_members_as_percent_of_their_mean_size": 16.5}, "LAK against r²SCAN": {"on_each_member's_sign": {"agree": 4, "disagree": 0}, "on_each_pair's_order": {"agree": 3, "disagree": 0, "too_close_to_tell": 3}, "mean_difference": 0.0232, "mean_absolute_difference_as_percent_of_the_mean_size": 8.5, "mean_absolute_difference_in_changes_between_members_as_percent_of_their_mean_size": 11.8}, "HSE06 against r²SCAN": {"on_each_member's_sign": {"agree": 3, "disagree": 0}, "on_each_pair's_order": {"agree": 1, "disagree": 0, "too_close_to_tell": 2}, "mean_difference": -0.00567, "mean_absolute_difference_as_percent_of_the_mean_size": 2.0, "mean_absolute_difference_in_changes_between_members_as_percent_of_their_mean_size": null}}}, {"quantity": "the electrons' optical mass over that of the undoped host's rigid bands with as many, less one, in %", "methods_and_checks": ["Plane-wave PAW calculations in VASP 6.6.1 (our patched build) of ordered supercells with the undoped lattice, on r²SCAN's structures (with rVV10 in a layered host), with no spin–orbit coupling. Our own script unfolds their bands onto the host's. Between two shapes of cell, for 120 donors and acceptors in r²SCAN, the dopant's effect on the Fermi level differed by a median of 0.006 eV (2% of its depth), and for one in ten by over 0.04 eV (9%). Its effect on the mass differed by under 4% of the mass for nine in ten."], "members": [{"member": "1.56% of the P sites (3.1×10²⁰ cm⁻³)", "r²SCAN": 0.0, "TASK": 0.0, "LAK": 0.0}, {"member": "3.12% of the P sites (6.1×10²⁰ cm⁻³)", "HSE06": -1.0, "r²SCAN": 0.0, "TASK": 0.0, "LAK": 0.0}, {"member": "3.7% of the P sites (7.3×10²⁰ cm⁻³)", "HSE06": -1.0, "r²SCAN": 0.0, "TASK": -1.0, "LAK": -1.0}, {"member": "6.25% of the P sites (1.2×10²¹ cm⁻³)", "HSE06": -1.0, "r²SCAN": -1.0, "TASK": -2.0, "LAK": -1.0}], "agreement": {"margin": 8.0, "all methods": {"on_each_member's_sign": {"agree": 0, "disagree": 0, "too_close_to_tell": 4}, "on_each_pair's_order": {"agree": 0, "disagree": 0, "too_close_to_tell": 6}}, "TASK against r²SCAN": {"on_each_member's_sign": {"agree": 0, "disagree": 0, "too_close_to_tell": 4}, "on_each_pair's_order": {"agree": 0, "disagree": 0, "too_close_to_tell": 6}, "mean_difference": -0.5, "mean_absolute_difference_as_percent_of_the_mean_size": null, "mean_absolute_difference_in_changes_between_members_as_percent_of_their_mean_size": null}, "LAK against r²SCAN": {"on_each_member's_sign": {"agree": 0, "disagree": 0, "too_close_to_tell": 4}, "on_each_pair's_order": {"agree": 0, "disagree": 0, "too_close_to_tell": 6}, "mean_difference": -0.25, "mean_absolute_difference_as_percent_of_the_mean_size": null, "mean_absolute_difference_in_changes_between_members_as_percent_of_their_mean_size": null}, "HSE06 against r²SCAN": {"on_each_member's_sign": {"agree": 0, "disagree": 0, "too_close_to_tell": 3}, "on_each_pair's_order": {"agree": 0, "disagree": 0, "too_close_to_tell": 3}, "mean_difference": -0.667, "mean_absolute_difference_as_percent_of_the_mean_size": null, "mean_absolute_difference_in_changes_between_members_as_percent_of_their_mean_size": null}}}, {"quantity": "the rise of the vertical absorption edge with electrons, at the undoped lattice, in eV", "methods_and_checks": ["Plane-wave PAW calculations in VASP 6.6.1 (our patched build) of ordered supercells with the undoped lattice, on r²SCAN's structures (with rVV10 in a layered host), with no spin–orbit coupling. Our own script unfolds their bands onto the host's. None of these functionals has the carriers' dynamical screening, which narrows a real doped crystal's gap, and only the hybrid has part of their exchange. The rise of the absorption edge, or of the Fermi level over the valence edge, missed our check: for 10 donors in oxides and GaN, HSE06's was always above the measured one, by a median of 0.24 eV, or 82%, and the meta-GGAs' by 0.23 to 0.29 eV. It had the right order in 39 of the 41 pairs of one lab's samples that differ by over 0.05 eV."], "members": [{"member": "1.56% of the P sites (3.1×10²⁰ cm⁻³)", "r²SCAN": 0.875, "TASK": 0.688, "LAK": 0.779}, {"member": "3.12% of the P sites (6.1×10²⁰ cm⁻³)", "HSE06": 1.048, "r²SCAN": 0.993, "TASK": 0.797, "LAK": 0.885}, {"member": "3.7% of the P sites (7.3×10²⁰ cm⁻³)", "HSE06": 1.063, "r²SCAN": 1.012, "TASK": 0.808, "LAK": 0.896}, {"member": "6.25% of the P sites (1.2×10²¹ cm⁻³)", "HSE06": 1.167, "r²SCAN": 1.115, "TASK": 0.925, "LAK": 0.98}], "agreement": {"margin": 0.03, "all methods": {"on_each_member's_sign": {"agree": 4, "disagree": 0}, "on_each_pair's_order": {"agree": 5, "disagree": 0, "too_close_to_tell": 1}}, "TASK against r²SCAN": {"on_each_member's_sign": {"agree": 4, "disagree": 0}, "on_each_pair's_order": {"agree": 5, "disagree": 0, "too_close_to_tell": 1}, "mean_difference": -0.194, "mean_absolute_difference_as_percent_of_the_mean_size": 19.4, "mean_absolute_difference_in_changes_between_members_as_percent_of_their_mean_size": 7.7}, "LAK against r²SCAN": {"on_each_member's_sign": {"agree": 4, "disagree": 0}, "on_each_pair's_order": {"agree": 5, "disagree": 0, "too_close_to_tell": 1}, "mean_difference": -0.114, "mean_absolute_difference_as_percent_of_the_mean_size": 11.4, "mean_absolute_difference_in_changes_between_members_as_percent_of_their_mean_size": 16.9}, "HSE06 against r²SCAN": {"on_each_member's_sign": {"agree": 3, "disagree": 0}, "on_each_pair's_order": {"agree": 2, "disagree": 0, "too_close_to_tell": 1}, "mean_difference": 0.0527, "mean_absolute_difference_as_percent_of_the_mean_size": 5.1, "mean_absolute_difference_in_changes_between_members_as_percent_of_their_mean_size": 3.3}}}, {"quantity": "the change in the gap once the lattice is free, in eV", "methods_and_checks": ["Plane-wave PAW calculations in VASP 6.6.1 (our patched build) of ordered supercells with the undoped lattice, on r²SCAN's structures (with rVV10 in a layered host), with no spin–orbit coupling. Our own script unfolds their bands onto the host's. None of these functionals has the carriers' dynamical screening, which narrows a real doped crystal's gap, and only the hybrid has part of their exchange. The gap's narrowing by carriers missed our check: for Si in β-Ga₂O₃ and Zn in GaAs, HSE06 gave only about 12% of that inferred from measurements, and the meta-GGAs about 5%. For 11 isovalent dopants in tetrahedral hosts and In₂O₃, HSE06's change of gap, with the lattice free, always had the measured sign, and a median error of 0.02 eV, or 18% (15 to 34% in the meta-GGAs). It missed our check on the differences between one host's dopants. The array's shape matters. For 147 dopants in two shapes of cell, scaled to one concentration, r²SCAN's change of gap differed by a median of 0.012 eV (28% of it), and for one in ten by over 0.04 eV, or more than its own size. The edges are the host's own, at Γ and at Γ, and each is the mean of any states that the dopant splits, at one k-point of the cell. Its own states, a split-off one or another valley may lie further into the gap. To that is added the undoped host's change of gap, in r²SCAN, under the strain that would free the doped cell."], "members": [{"member": "3.12% of the P sites (6.1×10²⁰ cm⁻³)", "HSE06": -0.104, "r²SCAN": -0.079, "TASK": -0.098, "LAK": -0.082}, {"member": "3.7% of the P sites (7.3×10²⁰ cm⁻³)", "HSE06": -0.123, "r²SCAN": -0.091, "TASK": -0.111, "LAK": -0.094}, {"member": "6.25% of the P sites (1.2×10²¹ cm⁻³)", "HSE06": -0.166, "r²SCAN": -0.139, "TASK": -0.186, "LAK": -0.145}], "agreement": {"margin": 0.01, "all methods": {"on_each_member's_sign": {"agree": 3, "disagree": 0}, "on_each_pair's_order": {"agree": 3, "disagree": 0}}, "r²SCAN against HSE06": {"on_each_member's_sign": {"agree": 3, "disagree": 0}, "on_each_pair's_order": {"agree": 3, "disagree": 0}, "mean_difference": 0.028, "mean_absolute_difference_as_percent_of_the_mean_size": 21.4, "mean_absolute_difference_in_changes_between_members_as_percent_of_their_mean_size": 11.3}, "TASK against HSE06": {"on_each_member's_sign": {"agree": 3, "disagree": 0}, "on_each_pair's_order": {"agree": 3, "disagree": 0}, "mean_difference": -0.000667, "mean_absolute_difference_as_percent_of_the_mean_size": 9.7, "mean_absolute_difference_in_changes_between_members_as_percent_of_their_mean_size": 51.6}, "LAK against HSE06": {"on_each_member's_sign": {"agree": 3, "disagree": 0}, "on_each_pair's_order": {"agree": 3, "disagree": 0}, "mean_difference": 0.024, "mean_absolute_difference_as_percent_of_the_mean_size": 18.3, "mean_absolute_difference_in_changes_between_members_as_percent_of_their_mean_size": 12.9}}}, {"quantity": "the lattice's mean linear strain over the dopants' density, in Å³", "methods_and_checks": ["r²SCAN in VASP 6.6.1 (our patched build): the stress of an ordered supercell, relaxed at the undoped lattice, over the host's stiffness. Against measured lattices, for 17 dopants in Si, Ge, diamond, GaAs, GaSb and two oxides, the median error in the strain over the dopants' density was 0.25 Å³, or 9%, with every sign right, which passed our check. In those oxides, Nb's in SrTiO₃ was 1% too large, and Sn's in In₂O₃ 37% too small. It has no layered host. "], "members": [{"member": "3.12% of the P sites (6.1×10²⁰ cm⁻³)", "r²SCAN": 8.53}, {"member": "3.7% of the P sites (7.3×10²⁰ cm⁻³)", "r²SCAN": 8.51}, {"member": "6.25% of the P sites (1.2×10²¹ cm⁻³)", "r²SCAN": 7.7}]}]}